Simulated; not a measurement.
{"formula": "Fe2Pd6B", "space_group": "Fm-3m", "property": "magnetic ground state among collinear orders", "method": {"name": "r²SCAN", "program": "dft", "known_error": "On metals of V to Ni other than oxides and halides in our tests, it told rightly whether a magnet has a net moment or is an antiferromagnet in 82 of 96, made strong magnets' net moments 14% too large on average, and gave moments to 13 of 22 that have no magnetic order. Its competing phases and elements may have used any of our builds. Put on one zero, their energies agreed within 0.13 meV per atom in nine of ten, but about one magnetic run in fifty ended in another state."}, "notes": ["The moments are spins alone, and a site's is that within a sphere whose radius is about 0.4 of its atom's shortest bond.", "r²SCAN puts the magnetic metals Cr, Fe and Co too low in energy beside many of their compounds, so one that has been made can seem unstable, most of all where that element is among its competing phases.", "Plain r²SCAN's moments in the antiferromagnetic metals that we tested were about right where the measured ones are large, but 1 to 2 μB too high where those are about 2 μB or less. Plain r²SCAN also gives moments, small or large, to many metals that have no magnetic order."], "caution": "Some of these results are doubtful; see the notes after them.", "values": {"magnetic_order": "antiferromagnetic", "kind_of_order_is_decided_in_this_method": true, "net_moment_μB_per_formula_unit": 0.0, "site_moments_μB": {"Fe": [3.59, -3.59], "Pd": [0.13, -0.13, 0.0]}, "list_of_orders_from_another_structure_or_filling": [{"order": "the ground state's order (spins opposed in 1/3 of the Fe–Fe pairs at 3.98 Å)", "energy_meV_per_magnetic_atom": -154}, {"order": "spins opposed in 2/3 of the Fe–Fe pairs at 3.98 Å", "energy_meV_per_magnetic_atom": -138}, {"order": "spins opposed in half of the Fe–Fe pairs at 3.98 Å", "energy_meV_per_magnetic_atom": -89}, {"order": "spins opposed in all of the Fe–Fe pairs at 3.98 Å", "energy_meV_per_magnetic_atom": -22}, {"order": "parallel spins", "energy_meV_per_magnetic_atom": 0}]}, "structure": {"cell": {"a": 7.951}, "sites": [["Fe", "8c", 0.25, 0.25, 0.25], ["Pd", "24e", 0.2564, 0, 0], ["B", "4a", 0, 0, 0]], "relaxed_in": "r²SCAN", "starting_structure": "a calculated one from the Alexandria database"}, "ground_state": {"method": "r²SCAN", "program": "dft", "energy_above_hull_meV_per_atom": 33}, "notes_on_the_results": {"notes": ["By their coarse meshes of k-points, the list's energies can be several meV off.", "The runs in the list of orders had another structure, spin state or filling of the orbitals than the ground state, so their energies don't measure the coupling of its spins.", "Spins are opposed in 1/3 of the Fe–Fe pairs at 3.98 Å and in 2/3 at 5.62 Å. The spins form alternating (100) layers, 4.0 Å apart.", "This is the lowest state found from seven collinear starts. The list's distances and energies, per Fe, are from rougher runs with fewer k-points, on the structure to which parallel spins first relaxed. With the two compared states relaxed and with the full k-points, this state lies 94 meV per Fe below parallel spins. The list leaves out the state without moments, which lies at +2519.", "Parallel spins gain 63 meV per Fe by a distortion that changes the crystal's symmetry, to which an opposed order led, and the comparison allows for that.", "In its magnetic order, a distortion strains the crystal by up to 0.9% and shifts atoms by up to 0.01 Å, which is averaged out in the structure that is given."]}}